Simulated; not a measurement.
{"material": "amorphous Si₅₂B₃₄P₁₄ oxide", "family": "silicate glasses and oxynitrides", "design": {"base": "Si", "second": "P", "second_percent": 14, "third": "B", "third_percent": 34, "fourth": null, "fourth_percent": 0, "nitrogen": 0}, "nominal_atomic_percent": {"B": 11.72, "O": 65.52, "P": 4.83, "Si": 17.93}, "method": "One cell of this glass, which learned potentials quenched from the melt and DFT then relaxed. One cell's values scatter about the glass's. Springs kept the hot anions from pairing. So fast a quench leaves more disorder than a real glass has, and the composition may really crystallise or unmix. VASP then calculated the cells in r²SCAN+rVV10 at one k-point, without spin. A cell counts as relaxed if no force is over 0.15 eV/Å. A learned potential proposes how the ions follow a strain or a field, and directions in which it slides are pinned. That can leave one cell's modulus a fifth too high. The moduli are Voigt's averages, an upper bound. Neighbours are counted within 1.32 times the cation's usual distance to its three nearest anions, and their means are over the cations. The mean bond length averages each kind of bond's median. The formation energy is from the elements' crystals and molecules, whose runs had their own cutoff and k-meshes, with no correction. The electrons' responses are plain r²SCAN's. The spectrum is of independent electrons on a finer mesh, with the empty bands raised by HSE06's shift. Tauc's line is fitted where α is 30,000 to 200,000 per cm, and no gap is given where it ends well below the cells' lowest transitions. The index is at 633 nm, from ε∞ in a finite field, with that spectrum's dispersion.", "check_against_measurements": {"summary": "Against measurements on dense films and bulk glasses of oxides and oxynitrides, this method's mean error, and its root-mean-square error in a change, were: density 1% low and 5% (45 cases); Young's modulus 18% low and 21% (29 cases); index 1% high and 3% (34 cases); dielectric constant κ 3% low and 37% (76 cases); Tauc gap 13% low and 23% (31 cases, and 1 with no value). Over amorphous materials of all sorts, they were 1% high and 2% for 50 bond lengths, and 1% high and 13% for 53 coordination numbers. No formation energy or thermal conductivity was compared.", "properties": {"density": {"bar": "met", "least_change_taken_as_resolved": "12%"}, "Young's modulus": {"bar": "missed, with an error in a change of 21% (23% among films), against a bar of 11% and 64% for predicting no change", "least_change_taken_as_resolved": "26%"}, "refractive index": {"bar": "missed, with an error in a change of 4.1% among films, against a bar of 3.5% and 19% for predicting no change", "least_change_taken_as_resolved": "7%"}, "dielectric constant κ": {"bar": "missed, with an error in a change of 37% (45% among films), against a bar of 15% and 90% for predicting no change", "least_change_taken_as_resolved": "45%"}, "Tauc gap": {"bar": "missed, with an error in a change of 23%, against a bar of 9% and 39% for predicting no change", "least_change_taken_as_resolved": "26%"}, "mean bond length": {"bar": "missed, with an error in a change of 2.7% among films, against a bar of 2% and 22% for predicting no change", "least_change_taken_as_resolved": "4%"}, "mean coordination number": {"bar": "missed, with an error in a change of 13% (15% among films), against a bar of 10% and 69% for predicting no change", "least_change_taken_as_resolved": "17%"}}}, "atoms_in_the_cell": {"B": 11, "O": 63, "P": 5, "Si": 17}, "density_g_per_cm3": 2.12, "youngs_modulus_gpa": 46.623, "mean_coordination": 3.667, "mean_bond_length_angstrom": 1.542, "formation_energy_ev_per_atom": -2.722, "static_dielectric_constant": 3.735, "refractive_index": 1.464, "tauc_gap_ev": 8.17, "bulk_modulus_gpa": 22.281, "shear_modulus_gpa": 20.249, "electronic_dielectric_constant": 2.12, "hse06_gap_between_levels_at_gamma_ev": 6.887, "failures": [], "structure_from_the_learned_potential": {"cubic_cell_side_angstrom": 11.129, "positions_angstrom": {"B": [[3.035, 2.067, 6.684], [6.161, 0.802, 5.823], [1.217, 7.593, 3.944], [6.694, 4.783, 1.48], [3.657, 1.37, 2.2], [2.529, 5.589, 3.975], [8.935, 9.529, 9.447], [7.549, 7.508, 9.991], [4.449, 1.98, 4.514], [10.989, 1.006, 5.44], [1.045, 5.126, 5.832]], "O": [[5.36, 10.982, 6.358], [0.213, 6.983, 3.236], [8.658, 1.672, 8.234], [3.486, 5.01, 3.21], [0.46, 7.29, 8.704], [0.626, 10.502, 2.562], [10.041, 2.189, 10.639], [2.903, 0.259, 2.569], [7.382, 4.456, 0.34], [8.707, 7.683, 3.471], [0.987, 8.775, 4.538], [0.443, 9.303, 6.987], [9.636, 4.392, 3.985], [4.218, 9.784, 8.318], [1.751, 9.495, 9.228], [2.421, 6.958, 4.02], [7.152, 9.32, 4.689], [3.828, 8.604, 10.593], [7.662, 1.506, 0.356], [5.732, 1.686, 4.889], [10.147, 8.626, 1.54], [3.26, 6.721, 1.21], [7.36, 6.228, 9.541], [6.947, 3.664, 8.978], [3.172, 4.179, 0.744], [2.487, 2.593, 9.851], [1.622, 0.027, 0.323], [6.95, 7.932, 0.024], [7.478, 9.416, 2.144], [2.929, 9.789, 6.021], [9.707, 0.289, 1.307], [8.369, 8.292, 9.257], [2.236, 3.062, 7.211], [9.532, 5.833, 1.813], [4.962, 3.199, 10.249], [5.444, 5.281, 1.434], [10.265, 9.647, 9.232], [9.313, 2.967, 1.869], [0.229, 4.31, 0.013], [6.118, 10.499, 0.181], [3.804, 1.654, 0.88], [6.166, 1.218, 9.384], [9.337, 10.09, 3.545], [2.429, 9.123, 1.693], [0.155, 3.226, 8.819], [1.667, 4.788, 4.664], [3.057, 7.391, 8.371], [0.885, 0.146, 5.286], [2.043, 5.049, 8.93], [4.261, 2.1, 3.15], [11.001, 4.513, 6.173], [9.299, 4.416, 9.667], [5.04, 8.638, 1.715], [9.938, 0.676, 6.281], [8.212, 10.607, 9.828], [8.852, 2.933, 6.04], [1.57, 6.117, 6.601], [11.01, 2.21, 4.793], [3.1, 0.873, 7.346], [7.506, 0.804, 6.144], [7.373, 4.615, 2.646], [3.433, 2.214, 5.372], [5.043, 2.701, 7.705]], "P": [[1.89, 10.605, 1.642], [8.707, 1.544, 6.787], [5.739, 2.682, 8.992], [10.548, 3.593, 10.159], [8.066, 9.125, 3.588]], "Si": [[1.336, 9.785, 5.738], [8.992, 4.43, 2.515], [9.957, 7.256, 2.469], [7.063, 0.392, 10.472], [10.144, 3.52, 5.225], [3.634, 8.257, 1.014], [0.398, 8.922, 8.554], [9.194, 1.746, 0.818], [7.731, 4.719, 9.927], [1.775, 3.471, 8.703], [3.855, 5.296, 1.667], [1.757, 6.441, 8.177], [6.387, 9.118, 0.976], [3.545, 2.886, 11.014], [3.922, 10.653, 6.984], [3.215, 8.821, 9.127], [10.224, 10.161, 2.155]]}}, "structure_relaxed_by_dft": {"cubic_cell_side_angstrom": 11.127, "positions_angstrom": {"B": [[3.029, 2.076, 6.666], [6.161, 0.811, 5.828], [1.216, 7.594, 3.929], [6.691, 4.769, 1.48], [3.661, 1.36, 2.193], [2.533, 5.58, 3.964], [8.919, 9.526, 9.438], [7.535, 7.506, 10.006], [4.466, 1.994, 4.508], [10.987, 1.007, 5.444], [1.053, 5.13, 5.84]], "O": [[5.34, 10.979, 6.322], [0.207, 6.992, 3.216], [8.699, 1.687, 8.242], [3.487, 5.0, 3.193], [0.468, 7.284, 8.714], [0.628, 10.5, 2.548], [10.034, 2.201, 10.634], [2.904, 0.247, 2.562], [7.383, 4.426, 0.342], [8.708, 7.694, 3.463], [0.985, 8.776, 4.525], [0.439, 9.286, 6.984], [9.64, 4.395, 3.987], [4.213, 9.803, 8.321], [1.745, 9.494, 9.231], [2.413, 6.95, 4.002], [7.212, 9.333, 4.744], [3.835, 8.622, 10.598], [7.656, 1.505, 0.356], [5.752, 1.703, 4.889], [10.132, 8.628, 1.516], [3.259, 6.715, 1.198], [7.338, 6.221, 9.568], [6.942, 3.649, 8.978], [3.174, 4.172, 0.726], [2.476, 2.585, 9.842], [1.63, 0.029, 0.321], [6.97, 7.93, 0.063], [7.455, 9.43, 2.187], [2.92, 9.773, 6.028], [9.705, 0.289, 1.291], [8.332, 8.298, 9.253], [2.234, 3.067, 7.206], [9.514, 5.831, 1.806], [4.956, 3.181, 10.229], [5.445, 5.275, 1.422], [10.255, 9.629, 9.234], [9.311, 2.961, 1.877], [0.223, 4.313, 0.003], [6.119, 10.492, 0.19], [3.806, 1.646, 0.87], [6.171, 1.213, 9.375], [9.351, 10.093, 3.535], [2.417, 9.116, 1.683], [0.147, 3.236, 8.814], [1.677, 4.785, 4.673], [3.066, 7.395, 8.39], [0.881, 0.142, 5.289], [2.05, 5.045, 8.932], [4.27, 2.083, 3.143], [11.0, 4.523, 6.182], [9.291, 4.416, 9.663], [5.031, 8.635, 1.729], [9.919, 0.671, 6.267], [8.215, 10.615, 9.828], [8.849, 2.923, 6.033], [1.58, 6.121, 6.609], [11.019, 2.22, 4.81], [3.09, 0.877, 7.321], [7.49, 0.815, 6.206], [7.37, 4.604, 2.65], [3.454, 2.238, 5.367], [5.048, 2.683, 7.694]], "P": [[1.893, 10.599, 1.635], [8.714, 1.546, 6.798], [5.739, 2.67, 8.981], [10.539, 3.599, 10.15], [8.081, 9.136, 3.608]], "Si": [[1.326, 9.775, 5.734], [8.993, 4.427, 2.518], [9.949, 7.257, 2.449], [7.058, 0.388, 10.471], [10.145, 3.529, 5.232], [3.631, 8.254, 1.016], [0.394, 8.917, 8.555], [9.189, 1.749, 0.815], [7.72, 4.71, 9.927], [1.769, 3.47, 8.698], [3.857, 5.288, 1.652], [1.768, 6.442, 8.183], [6.386, 9.116, 1.001], [3.541, 2.874, 11.0], [3.915, 10.651, 6.974], [3.217, 8.835, 9.133], [10.224, 10.16, 2.137]]}}, "run_times": ["melt and quench on the learned potential PET-MAD-S 1.6 (with VASP's single points, to correct its pressure), 6 runs (96 to 99 atoms): 5,435 to 10,470 s each on 4 vCPUs (AMD EPYC, Intel Xeon).", "r²SCAN+rVV10 relaxation in VASP, 6 runs (96 to 99 atoms): 317 to 633 s each on 16 vCPUs (AMD EPYC, Intel Xeon).", "r²SCAN response to a field in VASP, 4 runs (96 to 99 atoms): 724 to 1,707 s each on 16 vCPUs (AMD EPYC, Intel Xeon).", "r²SCAN response to a field in VASP (again, by damped steps, as the Born charges had missed their sum rule), 3 runs (96 to 99 atoms): 1,009 to 2,431 s each on 16 vCPUs (AMD EPYC, Intel Xeon).", "r²SCAN+rVV10 force constants in VASP, 4 runs (96 to 99 atoms): 358 to 1,059 s each on 16 vCPUs (AMD EPYC, Intel Xeon).", "r²SCAN+rVV10 elastic constants in VASP, 6 runs (96 to 99 atoms): 577 to 1,020 s each on 16 vCPUs (AMD EPYC, Intel Xeon).", "HSE06 levels in VASP, 4 runs (96 to 99 atoms): 152 to 296 s each on 16 vCPUs (AMD EPYC).", "r²SCAN optical spectrum in VASP, 4 runs (96 to 99 atoms): 327 to 551 s each on 16 vCPUs (AMD EPYC, Intel Xeon)."]}